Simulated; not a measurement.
{"formula": "C8H8ClN3S", "space_group": "P-1", "property": "refractive index and optical absorption", "method": {"name": "r²SCAN+rVV10 by independent particles, moved to HSE06's gap, without excitons, local fields, phonons or spin–orbit coupling", "program": "dft", "known_error": "In our tests on three crystals of molecules or rare-gas atoms the refractive index was 6 to 9% too high, partly because their relaxed cells are denser than the measured ones."}, "notes": ["Local fields, which are strong in a molecule or a molecular ion, would lower the index most along its bonds, and can halve the birefringence.", "The onsets rest on HSE06's gap, which is too narrow in such crystals, and leave out excitons, which lower a real edge and so take back much of that error, or reverse it. In our two tests, that gap lay 0.3 and 0.4 eV above the measured edge of absorption.", "Coordinates of k are in the reciprocal axes of the conventional cell.", "The remaining notes are on the crystal's structure and ground state.", "In a crystal of molecules, the gap in r²SCAN+rVV10 was typically 35 to 45% narrower than by G₀W₀ in our tests."], "values": {"refractive_index_at_long_wavelengths": 1.92, "electronic_permittivity": 3.79, "refractive_index_at_589_nm": 2.03, "refractive_index_at_589_nm_by_polarisation": {"at 42° from b": 1.59, "at 49° from b": 1.94, "at 43° from a": 2.56}, "birefringence_at_long_wavelengths": 0.75, "birefringence_at_589_nm": 0.966, "abbe_number": 9.8, "onset_of_direct_absorption_at_1_per_μm_eV": 3.46, "onset_above_band_gap_eV": 0.11, "onset_of_direct_absorption_at_10_per_μm_eV": 3.48, "direct_absorption_at_589_nm_per_μm": 0, "efficiency_of_an_ideal_solar_cell_0.5_μm_thick_by_direct_absorption_percent": 1.4}, "structure": {"cell": {"a": 5.604, "b": 7.644, "c": 11.117, "alpha": 84.54, "beta": 76.42, "gamma": 78.2}, "sites": [["C", "2i", 0.033, 0.1673, 0.2894], ["C", "2i", 0.1783, 0.3084, 0.0799], ["C", "2i", 0.2265, 0.1939, 0.1811], ["C", "2i", 0.3387, 0.8809, 0.9251], ["C", "2i", 0.3676, 0.3279, 0.9774], ["C", "2i", 0.3917, 0.7664, 0.0239], ["C", "2i", 0.4183, 0.3162, 0.4458], ["C", "2i", 0.4693, 0.0981, 0.1762], ["H", "2i", -0.0105, 0.3789, 0.0817], ["H", "2i", 0.0785, 0.0543, 0.3533], ["H", "2i", 0.1514, 0.9542, 0.927], ["H", "2i", 0.1903, 0.5478, 0.4064], ["H", "2i", 0.3133, 0.9077, 0.549], ["H", "2i", 0.3304, 0.4137, 0.898], ["H", "2i", 0.499, 0.5139, 0.3182], ["H", "2i", 0.5093, 0.006, 0.2528], ["N", "2i", 0.1836, 0.73, 0.6894], ["N", "2i", 0.348, 0.7804, 0.5875], ["N", "2i", 0.3641, 0.4712, 0.3848], ["S", "2i", 0.211, 0.2353, 0.5642], ["Cl", "2i", 0.1557, 0.7423, 0.1536]], "relaxed_in": "r²SCAN+rVV10", "starting_structure": "a measured one from the Crystallography Open Database"}, "ground_state": {"method": "r²SCAN+rVV10", "program": "dft", "energy_above_hull_meV_per_atom": 273, "magnetic_order": "none"}, "notes_on_the_results": {"notes": ["Every transition is moved up by 0.73 eV, which makes the least direct gap 3.46 eV, as in HSE06. The band gap in HSE06 is 3.36 eV, and without phonons nothing is absorbed between the two.", "The transition across r²SCAN+rVV10's least direct gap, at the zone-boundary point k = (0.5, 0.5, 0), is allowed: its Kane energy 2|p|²/m is 2.53 eV, as a mean over polarisations.", "Some polarisation reaches 1 per μm at 3.46 eV, and at 3.73 eV all of them do, a spread of 0.27 eV. The first polarisation lies at 47° from a and the last at 32° from c, 87° apart.", "Up to 10 eV, the mean ε₂, smoothed by 0.1 eV, has 6 peaks, of which the lowest in energy and the most prominent are 8.9 at 3.6 eV, 5.2 at 3.9 eV, 3.1 at 6.0 eV and 1.7 at 7.5 eV.", "The mean indices, the absorption, its onsets and the efficiency are from n and k averaged over the three principal polarisations, whose permittivities are the eigenvalues of the complex tensor. The electronic permittivity is the mean of those eigenvalues in the static limit, and so needn't be the mean index squared."]}, "run_times": {"this_property": ["HSE06 single point with band energies (42 atoms, 24 k-points, bands at 5 k-points): 24 s on 32 vCPUs (AMD EPYC).", "r²SCAN+rVV10 single point with independent-particle optics (42 atoms, 40 k-points, 175 bands, k·p interpolation between the k-points): 33 s on 16 vCPUs (AMD EPYC).", "r²SCAN+rVV10 single point with independent-particle optics (42 atoms, 40 k-points, 1 k-point for the optics, 61 empty bands): 19 s on 16 vCPUs (AMD EPYC).", "Together these used 27 vCPU-minutes."]}}